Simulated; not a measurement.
{"formula": "LuSe", "space_group": "Fm-3m", "property": "plasma frequency and Fermi velocity", "method": {"name": "r²SCAN", "program": "The DFT code and BoltzTraP2 26.3.1", "known_error": "In our tests on 28 metals, its plasma frequencies missed the measured ones by 13% in the median and were mostly too high, most of all in the magnets Fe and FeSn, at 1.7 and 2.6 times the measured."}, "notes": ["BoltzTraP2 interpolated the bands from 165 irreducible k-points. The sums over the Fermi surface are at 300 K, without spin–orbit coupling. The plasma frequency is Drude's, unscreened. All electrons are taken to have one mean free path λ, which isn't calculated. Correlations that make electrons heavier are left out."], "caution": "The crystal's structure or ground state is in some doubt; see the notes after the results.", "values": {"plasma_frequency_eV": 6.89, "rms_fermi_velocity_1e5_m_per_s": 9.24, "resistivity_times_mean_free_path_1e-16_ohm_m2": 10.1}, "structure": {"cell": {"a": 5.606}, "sites": [["Lu", "4a", 0, 0, 0], ["Se", "4b", 0.5, 0.5, 0.5]], "relaxed_in": "r²SCAN", "starting_structure": "a measured one from the Crystallography Open Database"}, "ground_state": {"method": "r²SCAN", "program": "dft", "energy_above_hull_meV_per_atom": 48, "magnetic_order": "none"}, "notes_on_the_results": {"notes": ["On their own k-mesh, these sums have 0.47 states per eV and atom at the Fermi level.", "The remaining notes are on the crystal's structure and ground state.", "Learned potentials relaxed some other structures of this formula and put them higher, and DFT didn't calculate them, so one may still be lower."]}, "run_times": {"this_property": ["r²SCAN single point with band energies, 3 runs (2 atoms, 1,024 k-points): from 7 s (bands at 72 k-points) to 9 s (bands at 320 k-points) on 4 vCPUs (AMD EPYC), summing to 23 s.", "BoltzTraP2, band interpolation and Boltzmann transport, 2 runs (2 atoms, 3 bands): 5 s (165 irreducible k-points) and 6 s (72 irreducible k-points) on 4 vCPUs (AMD EPYC).", "Together these used 2.3 vCPU-minutes."]}}